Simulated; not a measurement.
{"formula": "AgV2O6", "space_group": "C2/c", "property": "a calculation that gave no result", "of": {"calculation": "magnetocrystalline anisotropy", "settings": {"functional": "r2SCAN", "self-consistent": false}}, "method": {"name": "magnetocrystalline anisotropy, for the crystal as relaxed in r²SCAN", "program": "dft"}, "notes": ["The remaining notes are on the crystal's structure and ground state.", "r²SCAN can choose the wrong magnetic order, or give one to a crystal that really has none."], "caution": "The crystal's structure or ground state is in some doubt; see the notes after the results.", "structure": {"cell": {"a": 10.997, "b": 9.182, "c": 5.803, "beta": 113.76}, "sites": [["Ag", "4e", 0, 0.1055, 0.25], ["V", "8f", 0.212, 0.4111, 0.2328], ["O", "8f", 0.1191, 0.0839, 0.6338], ["O", "8f", 0.1525, 0.4936, 0.9319], ["O", "8f", 0.1607, 0.2426, 0.2067]], "relaxed_in": "r²SCAN", "starting_structure": "a calculated one from the Alexandria database"}, "ground_state": {"method": "r²SCAN", "program": "dft", "energy_above_hull_meV_per_atom": 59, "magnetic_order": "antiferromagnetic"}, "notes_on_the_results": {"notes": ["The anisotropy is not settled, since second variation couldn't be solved, and self-consistent runs alone aren't made for an order of so low a symmetry. The finest k-mesh has 75 points, with a smearing of 0.05 eV.", "The remaining notes are on the crystal's structure and ground state.", "Another structure of this formula, one built by analogy with a form of CuV₂O₆, in space group P-1, lies 42 meV per atom below the crystal.", "Without a U, the gap in r²SCAN of a compound with moments on an open d shell can be several times too narrow."]}, "run_times": {"this_calculation": ["r²SCAN single point with force-theorem magnetic anisotropy, stopped by an error (18 atoms, 75 k-points, spin-polarised): 81 s on 16 vCPUs (AMD EPYC).", "r²SCAN single point (18 atoms, 75 k-points, spin-polarised): 35 s on 16 vCPUs (AMD EPYC).", "pymatgen, Ewald sums of magnetic dipoles: 1 s on 4 vCPUs (AMD EPYC).", "Together these used 31 vCPU-minutes."]}}